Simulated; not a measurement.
{"formula": "BiCd2O2(PO4)", "space_group": "Cmc2_1", "property": "orbital make-up of the electronic states", "method": {"name": "r²SCAN, with Löwdin's projections of the states", "program": "our DFT code", "known_error": "In our tests on 61 crystals, our DFT code and VASP agreed within 0.05 eV on a centre and 1 point on a share nine times in ten, but another choice of orbitals often changes a share by 10 to 60% of itself, and typically moves a centre by 0.1 eV, or by 0.3 for an early metal's d and 0.7 for a metal's p."}, "notes": ["Our DFT code projects the states on free atoms' orbitals, made orthogonal by Löwdin's method, and our own script averages over energy, so counts and shares are approximate.", "A shell's centre is the mean energy of the middle 80% of its filled states, over all its element's atoms, and its marks are the means around their 10% and 90% points. Its count includes its share of the bonds, so a formally empty shell has one too.", "What a shell has below the lowest energy that is counted, as in the 2s bands of N, O and F, is left out, so its count can be short.", "In our tests against measurement (in arXiv:1505.05245 and arXiv:2007.11150), r²SCAN put the d states of Zn and Cd 1.6 to 3.2 eV too high.", "Energies are from the valence-band top, and states are counted down to −12 eV, or −17 for Bi 6s and Cd 4d. A shell may have gaps between its marks, so its centre is a mean and needn't be a level. Weight in a distant band can pull a mark far out, and the centre too.", "The shares of the highest filled and the lowest empty state are means over any states that are degenerate with them. Those within 0.3 eV can differ, since a flatter band nearby can outweigh that state.", "These states are calculated without spin–orbit coupling, which would split Bi 6p.", "The remaining notes are on the crystal's structure and ground state.", "With spin–orbit coupling a gap in r²SCAN is usually too narrow, so it needn't be nearer the real one than the gap without."], "caution": "Some of these results are doubtful; see the notes after them.", "values": {"filled_shells": {"Bi 6s": {"electrons_per_atom": 1.7, "centre_eV": -7.87, "lower_mark_eV": -9.9, "upper_mark_eV": -0.8}, "Bi 6p": {"electrons_per_atom": 1.4, "centre_eV": -2.98, "lower_mark_eV": -5.5, "upper_mark_eV": -0.7}, "Cd 4d": {"electrons_per_atom": 9.9, "centre_eV": -6.53, "lower_mark_eV": -7.1, "upper_mark_eV": -4.8}, "P 3p": {"electrons_per_atom": 1.1, "centre_eV": -5.19, "lower_mark_eV": -7.1, "upper_mark_eV": -3.1}, "O 2p": {"electrons_per_atom": 5.1, "centre_eV": -2.8, "lower_mark_eV": -6.6, "upper_mark_eV": -0.6}}, "shares_within_0.3_eV_of_the_valence_band_top_percent": {"O 2p": 80, "Bi 6s": 8, "Bi 6p": 6, "Cd 4d": 4, "the rest": 2}, "shares_within_0.3_eV_of_the_conduction_band_bottom_percent": {"Bi 6p": 27, "O 2p": 11, "Bi 6s": 2, "P 3p": 1, "the rest": 60}, "shares_of_the_highest_filled_state_percent": {"O 2p": 90, "Cd 4d": 6, "Bi 6s": 2, "Bi 6p": 1, "the rest": 2}, "shares_of_the_lowest_empty_state_percent": {"Bi 6p": 36, "O 2p": 9, "Bi 6s": 1, "P 3p": 1, "the rest": 54}}, "structure": {"cell": {"a": 8.534, "b": 11.828, "c": 5.384}, "sites": [["Bi", "4a", 0, 0.0962, 0], ["Cd", "8b", 0.1942, 0.3939, 0.0035], ["P", "4a", 0, 0.3177, 0.5422], ["O", "4a", 0, 0.3261, 0.2536], ["O", "4a", 0, 0.4354, 0.6706], ["O", "8b", 0.1495, 0.2565, 0.6322], ["O", "8b", 0.1557, 0.0016, 0.2587]], "relaxed_in": "r²SCAN", "starting_structure": "a guess, made by putting other elements into another crystal's structure, and relaxing or resizing it with learned potentials"}, "ground_state": {"method": "r²SCAN", "program": "our DFT code", "energy_above_hull_meV_per_atom": 0, "magnetic_order": "none"}, "notes_on_the_results": {"notes": ["The rest of the states lies in shells that aren't named, such as most elements' outer s, or in no orbital, as between the atoms. At the conduction-band bottom it is so large that the named shells are a poor description. Most metals' empty p shells aren't projected on, so their neighbours' counts and shares take in part of that weight.", "The remaining notes are on the crystal's structure and ground state.", "Without spin–orbit coupling, a wide gap in r²SCAN of an oxide of Bi is typically within about 10% of the measured edge of absorption."]}, "run_times": {"this_property": ["Our DFT code, r²SCAN single point with density of states (20 atoms, 80 k-points, 704-point k-mesh for the density of states): 2.0 min on 16 vCPUs (Intel Xeon)."]}}